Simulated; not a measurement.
{"formula": "Re2C", "space_group": "P6_3/mmc", "property": "relaxed structure and ground state", "method": {"name": "rVV10", "program": "VASP 6.6.1", "in_general": "The crystal is relaxed with density functional theory in VASP, a plane-wave PAW code, using rVV10, a nonlocal van der Waals functional, with spin. DFT starts from a learned potential's guess (PET-MAD or PET-OMat) where that lies near the starting structure, and from the starting structure too where the guess goes far. A few collinear magnetic orders are tried wherever a moment survives, and the relaxation keeps the starting symmetry unless such an order lowers it. All this is at 0 K, for perfectly ordered crystals, without zero-point energy, spin–orbit coupling or a Hubbard U. VASP gives the energies, forces and stresses, and our own optimiser moves the atoms and the cell, with the stress corrected for the finite cutoff."}, "structure": {"cell": {"a": 2.883, "c": 9.979}, "sites": [["Re", "4f", "1/3", "2/3", 0.6084], ["C", "2c", "1/3", "2/3", 0.25]], "relaxed_in": "rVV10", "starting_structure": "a calculated one from the Materials Project", "before_relaxation": {"space_group": "P6_3/mmc", "cell": {"a": 2.856, "c": 9.863}, "sites": [["Re", "4f", "1/3", "2/3", 0.6083], ["C", "2c", "1/3", "2/3", 0.25]]}}, "values": {"volume_Å3_per_atom": 11.97, "density_g_per_cm3": 17.77, "formation_energy_eV_per_atom": 0.017, "band_gap_eV": 0.0, "magnetic_order": "none"}, "notes_on_the_results": {"notes": ["Relaxed Re₂C: space group P6_3/mmc, 6 atoms in the primitive cell, 11.97 Å³ per atom, 17.77 g/cm³", "Neighbours: Re has 3 C at 2.18 Å and 10 Re (3 at 2.73, 1 at 2.83 and 6 at 2.88 Å). C has 6 Re at 2.18 Å [CRe₆ trigonal prism].", "Formation energy: 0.017 eV per atom, from hcp Re (space group P6_3/mmc) and graphite (space group P6_3/mmc).", "Magnetism: no moments. No lower state came from starting with parallel spins.", "Band gap (rVV10): none, so it is a metal. The density of states at the Fermi level, averaged over about 0.1 eV, is 0.25 per eV per atom."]}, "run_times": {"this_calculation": ["VASP, rVV10 single point, 4 runs (6 atoms): from 36 s (484 k-points, light settings) to 55 s (484 k-points, spin-polarised, light settings) on 16 vCPUs, summing to 3.0 min.", "The learned potential PET-OMat, finite-difference Hessian to precondition DFT's relaxation, 2 runs (6 atoms): 8 to 9 s each on 4 vCPUs (AMD EPYC).", "VASP, rVV10 relaxation, 2 runs (6 atoms): 2.5 min (300 k-points, 4 steps) and 3.0 min (784 k-points, 3 steps) on 16 vCPUs (AMD EPYC).", "VASP, rVV10 single point with band energies (6 atoms, 784 k-points, bands at 148 k-points): 93 s on 16 vCPUs (AMD EPYC).", "Together these used 2.7 vCPU-hours."]}}